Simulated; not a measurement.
{"molecule": "Rh(OH)2", "what": "How dihydroxorhodium ionises, takes up an electron and breaks into ions, in the gas", "formula": "H2O2Rh", "ligands": {"OH": "hydroxo"}, "about": "Each species is calculated as one molecule in vacuum, in its lowest form found. Molecules are chosen to fill series, and some have never been made.", "series": ["The ions of M(OH)2, in the gas", "The ions of Rh(OH)X, in the gas", "The ions of RhX2, in the gas", "The ions of RhF₂₋ₙ(OH)ₙ, in the gas", "The ions of RhCl₂₋ₙ(OH)ₙ, in the gas", "The ions of Rh(OH)ₙ, in the gas", "Ions by the loss of OH from M(OH)2, in the gas", "Ions by the loss of OH from Rh(OH)X, in the gas", "Ions by the loss of X from Rh(OH)X, in the gas", "Ions by the loss of X from RhX2, in the gas", "Ions by the loss of OH from Rh(OH)ₙ, in the gas"], "method": {"program": "PySCF 2.15.1, with density fitting. Our own code converges most of its orbitals, by direct minimisation, moves the atoms, and does some of its sums in a faster order.", "structures": "Relaxed in ωB97X-D3(BJ) and def2-TZVP (def2-SVP on C and H past 12 atoms), with core potentials beyond Kr, and with diffuse s and p functions for an anion. Differences of its forces gave the harmonic vibrations. Hirshfeld's charges and spins rest on spherical, spin-restricted Hartree–Fock atoms in their ground configurations, with fractional fillings.", "search": "A neutral's shapes, conformers and spins were searched with the learned potential OrbMol-v2, and then with DFT. Each ion was relaxed in its likely spins, first in def2-SVP, from the neutral's structure, from forms that the potential proposed and, with up to 8 atoms, from stretched and bent ones. It's the lowest form that any start reached, even if its bonds changed. Other isomers weren't searched for, and may lie lower.", "energies": "Differences of single points on those structures, with all electrons and scalar relativity (X2C), in x2c-TZVPPall with diffuse s, p and d functions (on H, x2c-TZVPall with a diffuse s). Each electronic state is the lowest found in ωB97X-D3(BJ), and the other methods start from it. Open shells are unrestricted, and so is a singlet where that was found to lower it. The main method is ωB97M-V, whose VV10 term is added after convergence, and B2GP-PLYP is a double hybrid. Each species has the spin that is lowest in ωB97M-V, unless all three other functionals put another lower. PBE0, and r²SCAN more so, tend to spread a hole or an extra electron too widely, which makes such ions too stable. An anion counts only if it holds its electron, in ωB97M-V and at its own structure, since the energy of one that doesn't depends on the basis.", "CCSD(T)": "On BHandHLYP's determinant of the same state, in x2c-QZVPPall with diffuse s to f functions (on H, x2c-TZVPPall with diffuse s and p). The empty orbitals are cut to the natural ones with fillings over about 10⁻⁴, and MP2 adds the rest. The valence is correlated, with the outer core of groups 1 to 12 and the filled d shell of groups 13 and 14. It isn't extrapolated to a complete basis.", "shared_terms": "Every method's value includes the same spin–orbit shift, from two-component X2C with Boettger's screening, in a split-valence basis, with 30% exact and 70% non-collinear Slater exchange, whose spin part is scaled where a transition metal's spin would otherwise change. In tests that scaling itself lowered a state by up to 0.14 eV (2% of an ionisation energy), and which states had it isn't recorded. The shift can also miss much of a degenerate level's lowering, which matters most in small radicals of heavy metals. Adiabatic values and thresholds are for 0 K, with the same unscaled zero-point energies. Vertical ones have none. An affinity is positive where the anion lies below the neutral.", "neutrals_whose_search_was_refined_in_PBE0-D3(BJ)_in_dft": ["OH"]}, "checks_against_measurements": ["On 24 measured vertical ionisation energies of transition metals' compounds (d⁰ and d¹⁰ halides and oxides, metallocenes and two carbonyls), ωB97M-V is off by a mean of 0.22 eV (2.3%), which passes the limit of 5% that was set beforehand, as do its trends. It had no case like this one, so this counts as unchecked.", "On 23 measured adiabatic ionisation energies of transition metals' compounds (small oxides, carbonyls, Cp compounds and three monofluorides), ωB97M-V is off by a mean of 0.22 eV (2.9%), which passes the limit of 5% that was set beforehand, as do its trends. It had no case like this one, so this counts as unchecked.", "On 36 measured adiabatic electron affinities of transition metals' compounds (mostly oxides and carbonyls, with only two halides), ωB97M-V is off by a mean of 0.20 eV (9.8%), which passes the limit of 12% that was set beforehand, as do its trends. It had no case like this one, so this counts as unchecked.", "On 14 measured vertical detachment energies (two thirds of them of metal halides' closed-shell anions), ωB97M-V is off by a mean of 0.13 eV (2.7%), but that is too few to judge. It gave no value for 1 more. Its mean signed error is -2.0%, and its largest is 0.22 eV. Its differences between related molecules are 17% off, and 5 of the 5 that are clearly not zero have the right sign. The other methods' mean errors are PBE0-D3(BJ) 11.1% on 14, r²SCAN-D4 15.0% on 14, B2GP-PLYP-D3(BJ) 5.4% on 14, CCSD(T) 1.2% on 14.", "On 16 measured thresholds of dissociative ionisation (of halomethanes, three hydrides and three carbonyls), ωB97M-V is off by a mean of 0.25 eV (2.1%), which passes the limit of 3% that was set beforehand, as do its trends. It had no case like this one, so this counts as unchecked.", "Vertical affinities and the other thresholds have no check of their own."], "check_of_the_search": "120 of these molecules, of up to 25 atoms, were drawn at random and calculated again from other starts, with twice the search. Of 63 main-group ones, 59 kept their ionisation energies and adiabatic affinity within 0.05 eV (about 0.5% of an ionisation energy), and in 1 a value changed by over 0.2 eV or only one search found the ion. Of 57 with a transition metal, 54 kept their ionisation energies and adiabatic affinity within 0.05 eV (about 0.5% of an ionisation energy), and in none a value changed by over 0.2 eV or only one search found the ion.", "check_in_a_second_code": "Psi4 1.11 repeated ωB97M-V's single points for 56 small molecules drawn at random, from its own first guess and with no search for the electronic state. Of 99 adiabatic ionisation energies and affinities, 88 agree within 0.02 eV (about 0.2% of an ionisation energy, or 1% of an affinity), and 9 differ by over 0.1 eV. In 8 of those Psi4's total energies are the higher, as they would be if it stopped in a higher state. The median difference is 0.3 meV. ", "doubts": ["Some of these results are doubtful; see the notes after them."], "ionisation": {"vertical_ionisation_energy": {"eV": {"ωB97M-V": 9.39, "PBE0-D3(BJ)": 9.27, "r²SCAN-D4": 9.0, "B2GP-PLYP-D3(BJ)": 9.34, "CCSD(T)": 9.39}, "agreement": "They agree on its sign, and span 0.39 eV (4% of ωB97M-V's).", "of_which_eV": {"spin–orbit": -0.04}}, "adiabatic_ionisation_energy": {"eV": {"ωB97M-V": 9.16, "PBE0-D3(BJ)": 9.16, "r²SCAN-D4": 8.92, "B2GP-PLYP-D3(BJ)": 9.01, "CCSD(T)": 9.01}, "agreement": "They agree on its sign, and span 0.24 eV (3% of ωB97M-V's).", "of_which_eV": {"zero-point": 0.09, "spin–orbit": -0.04}}, "the_ion's_relaxation_from_the_neutral's_structure_in_ωB97M-V_eV": -0.33, "the_orbital_that_is_emptied_in_ωB97M-V": {"percent_on": {"Rh 4d": 52, "Rh 5s": 26, "O 2p": 19}, "rms_radius_Å": 1.4, "without_that_electron_it_is_a": "triplet"}}, "attachment": {"vertical_electron_affinity": {"eV": {"ωB97M-V": 1.7, "PBE0-D3(BJ)": 1.66, "r²SCAN-D4": 1.77, "B2GP-PLYP-D3(BJ)": 1.89, "CCSD(T)": 1.96}, "agreement": "They agree on its sign, and span 0.30 eV (18% of ωB97M-V's).", "of_which_eV": {"spin–orbit": 0.01}}, "adiabatic_electron_affinity": {"eV": {"ωB97M-V": 1.94, "PBE0-D3(BJ)": 1.83, "r²SCAN-D4": 1.95, "B2GP-PLYP-D3(BJ)": 2.06, "CCSD(T)": 2.12}, "agreement": "They agree on its sign, and span 0.29 eV (15% of ωB97M-V's).", "of_which_eV": {"zero-point": 0.03, "spin–orbit": 0.03}}, "anion's_vertical_detachment_energy": {"eV": {"ωB97M-V": 2.14, "PBE0-D3(BJ)": 2.04, "r²SCAN-D4": 2.09, "B2GP-PLYP-D3(BJ)": 2.25, "CCSD(T)": 2.31}, "agreement": "They agree on its sign, and span 0.27 eV (13% of ωB97M-V's).", "of_which_eV": {"spin–orbit": -0.01}}, "the_ion's_relaxation_from_the_neutral's_structure_in_ωB97M-V_eV": -0.19, "the_extra_electron's_orbital_in_the_relaxed_anion_in_ωB97M-V": {"percent_on": {"Rh 4d": 61, "Rh 5s": 32, "O 2p": 5}, "rms_radius_Å": 1.4, "without_that_electron_it_is_a": "quartet"}}, "breaking": {"a_threshold_is": "The least energy that an electron has to bring, for two parts at rest in their lowest forms. An ion can appear later than that, since no barrier or rate of breaking is calculated, and attachment happens only at the molecule's resonances, which aren't calculated either. A negative threshold means that the step gives out energy. To break a bond into neutrals or an ion pair, an electron usually has to excite the molecule first, which can take several eV more than the energy given. Only the breaks that are listed were calculated, and another, such as one within a ligand or the loss of H2 or HX, may need less.", "breaks": [{"parts": [{"species": "Rh(OH)", "name": "hydroxorhodium", "spins": {"Rh(OH)": "triplet", "Rh(OH)⁺": "quartet", "Rh(OH)⁻": "doublet"}, "in_ωB97M-V_eV": {"adiabatic ionisation energy": 8.42, "adiabatic electron affinity": 0.93}}, {"species": "OH", "name": "hydroxyl radical", "spins": {"OH": "doublet", "OH⁺": "triplet", "OH⁻": "singlet"}, "in_ωB97M-V_eV": {"adiabatic ionisation energy": 12.98, "adiabatic electron affinity": 1.7}}], "thresholds": [{"bond dissociation energy at 0 K": "Rh(OH)2 → Rh(OH) + OH", "eV": {"ωB97M-V": 3.22, "PBE0-D3(BJ)": 3.31, "r²SCAN-D4": 3.43, "B2GP-PLYP-D3(BJ)": 3.3, "CCSD(T)": 3.39}, "agreement": "They agree on its sign, and span 0.21 eV (7% of ωB97M-V's).", "of_which_eV": {"zero-point": -0.12, "spin–orbit": -0.04}}, {"dissociative ionisation": "e⁻ + Rh(OH)2 → Rh(OH)⁺ + OH + 2 e⁻", "eV": {"ωB97M-V": 11.64, "PBE0-D3(BJ)": 11.59, "r²SCAN-D4": 11.65, "B2GP-PLYP-D3(BJ)": 11.69, "CCSD(T)": 11.76}, "agreement": "They agree on its sign, and span 0.17 eV (1% of ωB97M-V's).", "of_which_eV": {"zero-point": -0.12, "spin–orbit": -0.07}, "dissociation_energy_of_Rh(OH)2⁺_into_these_in_ωB97M-V_eV": 2.49}, {"dissociative ionisation": "e⁻ + Rh(OH)2 → Rh(OH) + OH⁺ + 2 e⁻", "eV": {"ωB97M-V": 16.2, "PBE0-D3(BJ)": 16.26, "r²SCAN-D4": 16.42, "B2GP-PLYP-D3(BJ)": 16.23, "CCSD(T)": 16.32}, "agreement": "They agree on its sign, and span 0.22 eV (1% of ωB97M-V's).", "of_which_eV": {"zero-point": -0.16, "spin–orbit": -0.04}, "dissociation_energy_of_Rh(OH)2⁺_into_these_in_ωB97M-V_eV": 7.04}, {"dissociative attachment": "e⁻ + Rh(OH)2 → Rh(OH)⁻ + OH", "eV": {"ωB97M-V": 2.29, "PBE0-D3(BJ)": 2.31, "r²SCAN-D4": 2.3, "B2GP-PLYP-D3(BJ)": 2.34, "CCSD(T)": 2.27}, "agreement": "They agree on its sign, and span 0.07 eV (3% of ωB97M-V's).", "of_which_eV": {"zero-point": -0.13, "spin–orbit": -0.13}, "dissociation_energy_of_Rh(OH)2⁻_into_these_in_ωB97M-V_eV": 4.23}, {"dissociative attachment": "e⁻ + Rh(OH)2 → Rh(OH) + OH⁻", "eV": {"ωB97M-V": 1.52, "PBE0-D3(BJ)": 1.73, "r²SCAN-D4": 1.81, "B2GP-PLYP-D3(BJ)": 1.56, "CCSD(T)": 1.61}, "agreement": "They agree on its sign, and span 0.29 eV (19% of ωB97M-V's).", "of_which_eV": {"zero-point": -0.11, "spin–orbit": -0.04}, "dissociation_energy_of_Rh(OH)2⁻_into_these_in_ωB97M-V_eV": 3.46}, {"ion pair": "e⁻ + Rh(OH)2 → Rh(OH)⁺ + OH⁻ + e⁻", "eV": {"ωB97M-V": 9.94, "PBE0-D3(BJ)": 10.01, "r²SCAN-D4": 10.04, "B2GP-PLYP-D3(BJ)": 9.95, "CCSD(T)": 9.98}, "agreement": "They agree on its sign, and span 0.10 eV (1% of ωB97M-V's).", "of_which_eV": {"zero-point": -0.11, "spin–orbit": -0.07}}]}], "notes": ["In ωB97M-V the lowest dissociative ionisation here is e⁻ + Rh(OH)2 → Rh(OH)⁺ + OH + 2 e⁻, at 11.64 eV. It's the lowest in the other methods too.", "In ωB97M-V the lowest dissociative attachment here is e⁻ + Rh(OH)2 → Rh(OH) + OH⁻, at 1.52 eV. It's the lowest in the other methods too."]}, "structures": [{"species": "Rh(OH)2", "spin": "quartet", "⟨S²⟩_in_ωB97M-V": 3.76, "spins_relaxed": ["doublet", "quartet"], "electronic_energies_of_other_low_spins_over_this_one_eV": {"doublet": {"ωB97M-V": 0.28, "PBE0-D3(BJ)": 0.27, "r²SCAN-D4": 0.16, "B2GP-PLYP-D3(BJ)": 0.33, "note": "This is a mixture of spins (⟨S²⟩ is 1.20 in ωB97M-V), so the pure doublet's gap may differ much."}}, "starts_relaxed": {"by the learned potential": 66, "by DFT": 11}, "in_ωB97X-D3(BJ)": {"parts": [{"part": "Rh", "count": 1, "Hirshfeld_charge_e": 0.49, "Hirshfeld_spin": 2.38}, {"part": "OH", "count": 2, "distances_Å": {"Rh–O": 1.875}, "Hirshfeld_charge_e": -0.25, "Hirshfeld_spin": 0.31}], "angles_degrees": {"O–Rh–O": [178]}, "zero_point_energy_eV": 0.67, "harmonic_wavenumbers_cm⁻¹": "128 155 227 527 594 648 695 3912 3915", "atoms_Å": "Rh 0.000 0.000 0.000; O -1.115 -1.205 -0.907; H -1.321 -2.101 -0.633; O 1.156 1.142 0.936; H 2.077 0.968 1.142"}}, {"species": "Rh(OH)2⁺", "spin": "singlet", "spins_relaxed": ["singlet", "triplet", "quintet"], "electronic_energies_of_other_low_spins_over_this_one_eV": {"triplet": {"ωB97M-V": 0.1, "PBE0-D3(BJ)": -0.01, "r²SCAN-D4": 0.04, "B2GP-PLYP-D3(BJ)": 0.16}, "quintet": {"ωB97M-V": 0.48, "PBE0-D3(BJ)": 0.17, "r²SCAN-D4": 0.08, "B2GP-PLYP-D3(BJ)": 0.34}}, "starts_relaxed": {"by the learned potential": 80, "by DFT": 13}, "in_ωB97X-D3(BJ)": {"parts": [{"part": "Rh", "count": 1, "Hirshfeld_charge_e": 0.95}, {"part": "OH", "count": 2, "distances_Å": {"Rh–O": 1.77}, "Hirshfeld_charge_e": 0.03}], "angles_degrees": {"O–Rh–O": [141]}, "zero_point_energy_eV": 0.76, "harmonic_wavenumbers_cm⁻¹": "131 566 624 779 812 954 971 3705 3718", "atoms_Å": "Rh 0.000 0.000 0.000; O -0.818 -1.508 -0.436; H -0.813 -1.863 -1.343; O 1.621 0.689 0.179; H 2.230 0.421 0.891"}}, {"species": "Rh(OH)2⁻", "spin": "triplet", "⟨S²⟩_in_ωB97M-V": 2.01, "spins_relaxed": ["singlet", "triplet", "quintet"], "electronic_energies_of_other_low_spins_over_this_one_eV": {"singlet": {"ωB97M-V": 0.3, "PBE0-D3(BJ)": 0.3, "r²SCAN-D4": 0.38, "B2GP-PLYP-D3(BJ)": 0.41, "note": "This is a mixture of spins (⟨S²⟩ is 1.00 in ωB97M-V), so the pure singlet's gap may differ much. It's probably about twice as large."}}, "starts_relaxed": {"by the learned potential": 44, "by DFT": 11}, "in_ωB97X-D3(BJ)": {"parts": [{"part": "Rh", "count": 1, "Hirshfeld_charge_e": -0.11, "Hirshfeld_spin": 1.75}, {"part": "OH", "count": 2, "distances_Å": {"Rh–O": 1.972}, "Hirshfeld_charge_e": -0.44, "Hirshfeld_spin": 0.13}], "angles_degrees": {"O–Rh–O": [179]}, "zero_point_energy_eV": 0.643, "harmonic_wavenumbers_cm⁻¹": "87 136 208 480 541 548 585 3895 3900", "atoms_Å": "Rh 0.000 0.000 0.000; O 0.062 -1.447 1.339; H -0.034 -2.321 0.957; O -0.081 1.450 -1.335; H -0.112 2.324 -0.943"}}], "notes_on_the_results": {"doubts": ["The triplet of Rh(OH)2⁺ lies too close to its singlet to be sure of its spin.", "The doublet of Rh(OH)⁺ lies too close to its quartet to be sure of its spin.", "The methods disagree on the spin of Rh(OH)⁻: the quartet is lower in B2GP-PLYP-D3(BJ), by up to 0.02 eV. The relaxed Rh(OH)⁻ is taken as the doublet in every method.", "In ωB97M-V, Rh(OH)⁻ is a mixture of spins (⟨S²⟩ is 1.22, against 0.75 for a pure doublet), and no energy is corrected for that."]}, "run_times": ["search over shapes, conformers and spins, with the learned potential OrbMol-v2, 2 runs (3 to 5 atoms): 13 to 24 s each on 4 vCPUs (AMD EPYC, Intel Xeon).", "ωB97X-D3(BJ) relaxations of a neutral species, with its vibrations, and its single points in four functionals and with spin–orbit coupling, and its ions at that structure, its Hartree–Fock orbitals and its dipole in small fields, in PySCF, 3 runs (2 to 5 atoms): 21 to 1,497 s each on 4 vCPUs (AMD EPYC, Intel Xeon).", "CCSD(T) in a quadruple-zeta basis, in PySCF, 9 runs (3 to 5 atoms): 52 to 925 s each on 8 vCPUs (AMD EPYC, Intel Xeon).", "search over the ions' shapes, conformers and spins, with the learned potential OrbMol-v2, 2 runs (3 to 5 atoms): 16 to 77 s each on 4 vCPUs (AMD EPYC).", "ωB97X-D3(BJ) relaxations of a cation, with its vibrations, and its single points in four functionals and with spin–orbit coupling, in PySCF, 3 runs (2 to 5 atoms): 16 to 945 s each on 4 vCPUs (AMD EPYC).", "ωB97X-D3(BJ) relaxations of an anion, with its vibrations, and its single points in four functionals and with spin–orbit coupling, in PySCF, 3 runs (2 to 5 atoms): 16 to 793 s each on 4 vCPUs (AMD EPYC).", "CCSD(T) in a quadruple-zeta basis, in PySCF, 3 runs (2 atoms): 8 s each on 4 vCPUs (AMD EPYC)."]}